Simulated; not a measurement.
{"formula": "Am5As2O10Cl", "space_group": "C2/m", "property": "relaxed structure and formation energy", "method": {"name": "r²SCAN", "program": "dft", "known_error": "On compounds of Pa to Cm in our tests, with or without rVV10, it missed over 50 measured formation enthalpies by 0.07 to 0.08 eV per atom and 147 volumes by 2.2% on average."}, "notes": ["DFT took every step of the relaxation. No distortion of lower symmetry was looked for, except any that an order of spins or orbitals brings, so the crystal may be unstable against one.", "The values with spin–orbit coupling rest on a further run, with no atom moved and the spins started along c. All the others leave it out. With Pa to Cm we haven't tested the coupling's effect on the formation energy against measurement, and it can differ much between functionals and between programs.", "The hull is built from a list of measured and predicted phases of these elements, in the same method. Most of those were relaxed by a learned potential and then loosely by DFT, which in a few left the potential's cell as it was.", "In our tests the cohesive energies of Th to Cm missed by up to 1 eV per atom.", "The density takes Am's mass number as 243.", "A label such as Am1 counts that element's sites, in the structure's order.", "Our list of phases has no other structure of this formula, so none was compared.", "Nearly all the compounds of Am from which the hull is built are copies of like elements' compounds, so a missing competing phase is likelier than usual.", "A partly filled 5f shell has several states in r²SCAN, and a calculation can end in one that is up to 0.1 eV per atom above the lowest, with another gap and another ranking of the magnetic orders. In our tests against measurement, r²SCAN bound trivalent americium too weakly, by about 0.8 eV for each Am atom, and tetravalent by 0.4. So it can make americium divalent where it really isn't.", "The moments on americium are the spins alone, without the orbital moment. In trivalent americium, the usual kind, the orbital moment cancels the spin, so americium may really have no moment.", "Americium has no stable isotope, so this crystal is radioactive.", "Its gap is called direct or indirect in the zone of the magnetic cell, which is twice as large as the crystal's primitive cell and folds its bands. r²SCAN puts the filled 5f levels of americium too high and the empty ones too low, so the real gap may be much wider than r²SCAN's, as it was by 1.5 to 2 eV in our tests of three dioxides.", "Its band edges weren't searched for again with spin–orbit coupling, so its gap with that may be too wide. Its two gaps alone don't show whether spin–orbit coupling has inverted the bands.", "With spin–orbit coupling a gap in r²SCAN is usually too narrow, unless the bands are inverted, so it needn't be nearer the real one than the gap without.", "r²SCAN can choose the wrong magnetic order, or give one to a crystal that really has none."], "values": {"formation_energy_eV_per_atom": -2.718, "energy_above_hull_meV_per_atom": 1, "cohesive_energy_eV_per_atom": 5.32, "band_gap_eV": 0.21, "gap_is_direct": false, "least_direct_gap_eV": 0.25, "density_g_per_cm3": 9.22, "volume_Å3_per_atom": 15.61, "magnetic_order": "antiferromagnetic", "kind_of_order_is_decided_in_this_method": true, "net_moment_μB_per_formula_unit": 0.0, "formation_energy_with_spin_orbit_eV_per_atom": -2.752, "band_gap_with_spin_orbit_eV": 0.06, "dimensions_of_bonding": 3, "is_polar": false, "nearest_neighbours_Å": {"As–O": 1.76, "Am–O": 2.27, "As–Cl": 3.23}, "neighbours": {"Am1": "8 O (4 at 2.42 and 4 at 2.49 Å) [AmO₈ cube]", "Am2": "6 O (2 at 2.34, 2 at 2.36 and 2 at 2.50 Å) and 1 Cl at 3.35 Å", "Am3": "6 O at 2.27 to 2.58 Å and 2 Cl at 3.37 Å", "As": "3 O (1 at 1.76 and 2 at 1.80 Å) [AsO₃ trigonal pyramid]", "O1": "1 As at 1.76 Å and 2 Am at 2.33 and 2.58 Å", "O2": "4 Am at 2.27 to 2.42 Å", "O3": "1 As at 1.80 Å and 3 Am (1 at 2.48, 1 at 2.49 and 1 at 2.50 Å)", "Cl": "2 As at 3.23 Å, 4 O at 3.23 Å and 6 Am (2 at 3.35 and 4 at 3.37 Å)"}, "shortest_distances_of_other_pairs_Å": {"Am–As": 3.33, "Am–Am": 3.7}, "lowest_mixture_of_other_formulas": [{"formula": "Am9O16", "space_group": "P-1", "share_of_atoms": 0.509, "formation_energy_eV_per_atom": -3.191, "structure_is_by_analogy": true}, {"formula": "Am5As4O12Cl3", "space_group": "P2/c", "share_of_atoms": 0.444, "formation_energy_eV_per_atom": -2.403, "structure_is_by_analogy": true}, {"formula": "As", "share_of_atoms": 0.035}, {"formula": "AmAsO4", "space_group": "I4_1/a", "share_of_atoms": 0.011, "formation_energy_eV_per_atom": -2.325, "structure_is_by_analogy": true}], "energy_above_that_mixture_meV_per_atom": 1}, "structure": {"cell": {"a": 12.445, "b": 5.609, "c": 9.016, "beta": 116.75}, "sites": [["Am", "2a", 0, 0, 0], ["Am", "4i", 0.2498, 0, 0.864], ["Am", "4i", 0.4985, 0, 0.2919], ["As", "4i", 0.2141, 0, 0.3909], ["O", "4i", 0.3565, 0, 0.3943], ["O", "8j", 0.1213, 0.252, 0.9165], ["O", "8j", 0.1403, 0.2362, 0.245], ["Cl", "2c", 0, 0, 0.5]], "relaxed_in": "r²SCAN", "before_relaxation": {"source": "a guess, made by putting other elements into another crystal's structure, with its cell estimated from like compounds, by learned potentials and a fit to DFT's volumes", "space_group": "C2/m", "cell": {"a": 12.337, "b": 5.626, "c": 8.965, "beta": 116.31}, "sites": [["Am", "2a", 0, 0, 0], ["Am", "4i", 0.256, 0, 0.8766], ["Am", "4i", 0.499, 0, 0.2921], ["As", "4i", 0.2143, 0, 0.3934], ["O", "4i", 0.3628, 0, 0.4045], ["O", "8j", 0.1202, 0.2526, 0.9136], ["O", "8j", 0.141, 0.2378, 0.2437], ["Cl", "2c", 0, 0, 0.5]]}}, "notes_on_the_results": {"notes": ["Through its 8 O, Am1 shares edges with 10 Am and 2 As. Through its 6 O and 1 Cl, Am2 shares edges with 9 Am, and corners with 3 Am and 2 As. Through its 6 O and 2 Cl, Am3 shares a face with 1 Am, edges with 6 Am, and corners with 6 Am and 4 As. Through its 3 O, As shares an edge with 1 Am, and corners with 6 Am.", "The formation energy is relative to distorted double hcp Am (antiferromagnetic in r²SCAN, unlike the real metal), black As (not its usual form), O₂ molecules and Cl₂ molecules.", "The relaxed crystal is itself among the listed phases, one built by analogy with a form of Nd₅As₂O₁₀Cl."]}, "run_times": {"relaxation_and_ground_state": ["r²SCAN single point (18 atoms, 36 k-points, spin-polarised): 86 s on 4 vCPUs (Intel Xeon).", "r²SCAN single point, 33 runs (spin-polarised, light settings): from 24 s (18 atoms, 120 k-points) to 2.9 min (36 atoms, 60 k-points) on 16 vCPUs, summing to 34 min.", "r²SCAN relaxation, 6 runs (spin-polarised): from 3.3 min (18 atoms, 288 k-points, 2 steps) to 25 min (36 atoms, 192 k-points, 6 steps) on 16 vCPUs (Intel Xeon), summing to 58 min.", "r²SCAN single point with band energies, 3 runs (36 atoms, spin-polarised): from 2.0 min (24 k-points, bands at 12 k-points) to 14 min (192 k-points, bands at 100 k-points) on 16 vCPUs (Intel Xeon), summing to 25 min.", "r²SCAN+SOC single point with band energies (36 atoms, 24 k-points, bands at 12 k-points): 26 min on 16 vCPUs (Intel Xeon).", "Together these used 38 vCPU-hours."]}}